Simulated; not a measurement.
{"formula": "Ca3MgBr2Cl6", "space_group": "C2/m", "property": "spin–orbit splittings at the band edges", "method": {"name": "r²SCAN with spin–orbit coupling", "program": "dft", "known_error": "In our tests on 11 semiconductors with no atom heavier than tellurium, r²SCAN's split-off energies were typically 5% under the measured ones (in Carrier and Wei, arXiv:cond-mat/0403409), while its gaps are usually too narrow, and its spin splittings have had only one test against measurement (Sakano et al., arXiv:1205.3005)."}, "notes": ["The bands, and so the gap, were made self-consistent with spin–orbit coupling, with no atom moved.", "The crystal has an inversion, which with time reversal keeps every level twofold, so no band's spins are split.", "The remaining notes are on the crystal's structure and ground state.", "The gap of a halide in r²SCAN+rVV10 is typically 25 to 35% too narrow, by our tests."], "values": {"r²SCAN_gap_without_the_coupling_eV": 5.12, "r²SCAN_gap_with_the_coupling_eV": 5.06, "valence_top_at": "Γ", "conduction_bottom_at": "Γ", "valence_spin_splitting_meV": 0, "valence_spin_splitting_coefficient_α_eV_Å": 0, "conduction_spin_splitting_meV": 0, "conduction_spin_splitting_coefficient_α_eV_Å": 0}, "structure": {"cell": {"a": 13.63, "b": 7.831, "c": 6.094, "beta": 92.88}, "sites": [["Ca", "2a", 0, 0, 0], ["Ca", "4f", 0.25, 0.25, 0.5], ["Mg", "2d", 0, 0.5, 0.5], ["Br", "4i", 0.1817, 0, 0.7924], ["Cl", "4i", 0.3421, 0, 0.2788], ["Cl", "8j", 0.0728, 0.2621, 0.2673]], "relaxed_in": "r²SCAN+rVV10", "starting_structure": "a calculated one from the Alexandria database"}, "ground_state": {"method": "r²SCAN+rVV10", "program": "dft", "energy_above_hull_meV_per_atom": 37, "magnetic_order": "none"}, "notes_on_the_results": {"notes": ["Without the coupling, neither edge is a threefold level that lies clear of the other bands, so no split-off energy is given."]}, "run_times": {"this_property": ["r²SCAN single point, 2 runs (12 atoms): 8 s (30 k-points) and 15 s (120 k-points) on 4 vCPUs (Intel Xeon).", "r²SCAN single point with band energies (12 atoms, 30 k-points, bands at 91 k-points): 13 s on 16 vCPUs (Intel Xeon).", "r²SCAN single point with band energies (12 atoms, 30 k-points, bands at 5 k-points): 9 s on 4 vCPUs (Intel Xeon).", "r²SCAN+SOC single point with band energies (12 atoms, 30 k-points, with a search for the band edges over many further k-points): 22 s on 16 vCPUs (Intel Xeon).", "Together these used 11 vCPU-minutes."]}}